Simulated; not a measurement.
{"material": "Al0.67Sc0.33N with Y on 16.7% of the cation sites, as a (0001) film at -3% biaxial strain", "wanted": "its permittivity, stiffness and piezoelectric constants", "series": ["Wurtzites with 8 Y on cation sites, in a cell of 48 formula units, as a film at -3% strain: the host changes", "Al0.67Sc0.33N with 8 X on cation sites, in a cell of 48 formula units, as a film at -3% strain: the element X changes", "Al0.67Sc0.33N with n Y on cation sites, in a cell of 48 formula units, as a film at -3% strain: the number n changes", "Al0.67Sc0.33N with 8 Y on cation sites, in a cell of 48 formula units, as a film: the strain changes"], "method": "Plane-wave PAW DFT in our DFT code, at 0 K, in a neutral periodic cell of 48 formula units, Al24Sc16Y8N48, with a smooth cutoff centred at 570 eV (510 in HSE06). Structures were searched with the learned potential PET-MAD, and relaxed on the forces of r²SCAN+rVV10. The cations are in one fixed quasi-random arrangement. The film is a bulk cell with no surfaces, whose plane is held at this strain from the same composition's stress-free wurtzite phase (positive is tensile). Its height is free. Values in r²SCAN, PBEsol and LDA are each relaxed again in that functional, on its own lattice. Gaps are between the last filled and the first empty level on four k-points that include Γ, after a search for lower electronic states, and HSE06's are on the r²SCAN+rVV10 structures. Optical permittivities and Born charges are by perturbation theory, on k-points that our DFT code refines. The ions' harmonic response, the stiffness and the Berry phases are by finite differences on the k-point (¼, ¼, ¼).", "definitions": "Permittivities are relative and at fixed strain, stiffnesses are at fixed field, and piezoelectric constants are the proper ones. All are those of one domain, with no part from moving walls, hopping defects or a change of phase. Axis 3 is c, from a cation to the anion that it bonds along c, and the tensors are averaged about it. d33f = e33/C33 and e31f = e31 − e33·C13/C33 are a clamped film's, kt² = e33²/(e33² + ε₀·ε33·C33), and the sound speed is the longitudinal one at open circuit. Stiffnesses are the slopes of the stress in the strained state, and C13 is that of σ3. The effective polar frequency is that at which one vibration with all the Born charges' strength would give the ions' part of the permittivity. The shifts are means along axis 3, for a field or a strain along it, and linearity is tested only there. Coordinations are Hoppe's effective ones.", "known_errors": ["Mean errors of r²SCAN+rVV10 against measurements at room temperature, with marks that were set beforehand: undoped wurtzites' stiffness, 5% on 15 values (mark 10%); undoped wurtzites' piezoelectric constants, 17% on 6 values (mark 20%); undoped wurtzites' static permittivity, 8% on 5 values (mark 15%); AlScN's stiffness, 5% on 14 values (mark 10%) and 8% on 6 changes with doping (mark 50%); AlScN's piezoelectric constants e, 10% on 11 values (mark 20%) and 22% on 2 changes with doping (mark 50%); AlScN's piezoelectric constants d, 13% on 7 values (mark 30%); d33 in wurtzite alloys other than AlScN, 57% on 4 values (mark 30%), which misses; their gain in d33, 37% on 6 changes with doping (mark 50%); AlN alloys' coupling, 36% on 7 values (mark 30%) and 65% on 2 changes with doping (mark 50%), which misses; AlN alloys' sound speed, 6% on 5 values (mark 7%) and 20% on 3 changes with doping (mark 50%); AlN alloys' static permittivity, 19% on 8 values (mark 20%); wurtzites' optical permittivity, 12% on 11 values (mark 10%) and 37% on 5 changes with doping (mark 50%), which misses.", "For AlN and its alloys alone, the sizes were off by these amounts: static permittivity −35 to +15% (9 values); constants e −13 to +24% (14 values); constants d −22 to +28% (9 values); coupling −4 to +94% (7 values); stiffness −16 to +14% (19 values); optical permittivity −6 to −3% (3 values).", "Most alloys' measured values are films' or resonators', and laboratories differ by up to about half, so that error may not all be the method's. Strained films, GaN's piezoelectric constants and hosts other than AlN, GaN and ZnO weren't checked against measurements.", "Against denser k-meshes, in three alloys, the semilocal permittivities, stiffnesses and e33 moved by 0.2% at most, and the shears' e by under 2%.", "In 8 polar cells VASP, along our DFT code's patterns of shifts, differed on average by 12.6% in the ions' part of ε33, 1.2% in e33 and 0.3% in C33.", "In 12 nitride alloys, the standard deviation between two or three quasi-random arrangements was 0 to 8% in e33, 1 to 12% in d33f and 0 to 5% in ε33."], "phases": {"wurtzite": {"static_permittivity_33": {"r²SCAN+rVV10": 13.38, "r²SCAN": 13.35, "PBEsol": 14.29, "LDA": 14.18}, "static_permittivity_11": {"r²SCAN+rVV10": 10.5, "r²SCAN": 10.51, "PBEsol": 11.07, "LDA": 10.92}, "optical_permittivity_33": {"r²SCAN+rVV10": 5.53, "r²SCAN": 5.5, "PBEsol": 6.07, "LDA": 6.05}, "optical_permittivity_11": {"r²SCAN+rVV10": 5.39, "r²SCAN": 5.37, "PBEsol": 5.89, "LDA": 5.87}, "e33_C_per_m2": {"r²SCAN+rVV10": 2.02, "r²SCAN": 1.9, "PBEsol": 2.16, "LDA": 2.33}, "e31_C_per_m2": {"r²SCAN+rVV10": -0.8, "r²SCAN": -0.79, "PBEsol": -0.81, "LDA": -0.84}, "e15_C_per_m2": {"r²SCAN+rVV10": -0.51, "r²SCAN": -0.49, "PBEsol": -0.48, "LDA": -0.49}, "d33f_pm_per_V": {"r²SCAN+rVV10": 9.3, "r²SCAN": 8.67, "PBEsol": 11.01, "LDA": 11.65}, "e31f_C_per_m2": {"r²SCAN+rVV10": -2.05, "r²SCAN": -1.92, "PBEsol": -2.26, "LDA": -2.47}, "thickness_coupling_kt2_percent": {"r²SCAN+rVV10": 13.7, "r²SCAN": 12.2, "PBEsol": 15.8, "LDA": 17.8}, "C33_GPa": {"r²SCAN+rVV10": 217, "r²SCAN": 219, "PBEsol": 196, "LDA": 200}, "C11_GPa": {"r²SCAN+rVV10": 262, "r²SCAN": 264, "PBEsol": 251, "LDA": 260}, "C12_GPa": {"r²SCAN+rVV10": 156, "r²SCAN": 154, "PBEsol": 152, "LDA": 161}, "C13_GPa": {"r²SCAN+rVV10": 134, "r²SCAN": 131, "PBEsol": 131, "LDA": 140}, "C44_GPa": {"r²SCAN+rVV10": 69, "r²SCAN": 69, "PBEsol": 67, "LDA": 71}, "sound_speed_along_c_km_per_s": {"r²SCAN+rVV10": 8.07, "r²SCAN": 8.07, "PBEsol": 7.76, "LDA": 7.83}, "gap_eV": {"r²SCAN+rVV10": 3.25, "r²SCAN": 3.29, "PBEsol": 2.84, "LDA": 2.81, "HSE06": 4.11}, "lattice_constants_A": {"r²SCAN+rVV10": [3.302, 5.224], "r²SCAN": [3.302, 5.247], "PBEsol": [3.31, 5.194], "LDA": [3.29, 5.131]}, "what_explains_them_in_r²SCAN+rVV10": {"c_over_a": 1.582, "mean_u": 0.3889, "least_and_most_buckling_of_a_column_A": [0.35, 0.75], "volume_per_cation_site_A3": 24.66, "density_g_per_cm3": 3.858, "by_element": {"Al": {"coordination": 4.0, "bond_A": 1.903, "bader_charge_e": 2.49, "born_charge_11_33_e": [2.67, 2.69], "shift_against_N_pm_per_MV_per_cm": 0.25, "shift_against_N_pm_per_percent_of_strain": 0.68}, "Sc": {"coordination": 4.0, "bond_A": 2.077, "bader_charge_e": 1.87, "born_charge_11_33_e": [3.06, 3.24], "shift_against_N_pm_per_MV_per_cm": 0.43, "shift_against_N_pm_per_percent_of_strain": 1.9}, "Y": {"coordination": 4.0, "bond_A": 2.206, "bader_charge_e": 1.95, "born_charge_11_33_e": [3.27, 3.35], "shift_against_N_pm_per_MV_per_cm": 0.47, "shift_against_N_pm_per_percent_of_strain": 2.26}, "N": {"coordination": 3.6, "bond_A": 1.973, "bader_charge_e": -2.19, "born_charge_11_33_e": [-2.9, -2.98]}}, "mean_stress_in_the_plane_GPa": -6.8, "effective_polar_frequency_11_33_per_cm": [568, 471], "ions'_part_of_the_permittivity_33": {"linear": 7.86, "between fields of ±1 MV/cm": 7.84}, "with_the_ions_clamped": {"e33_C_per_m2": -0.67, "C33_GPa": 351}, "ions'_part_of_e33_C_per_m2": {"linear": 2.69, "between strains of ±0.5%": 2.69}}}}, "changes": {"from": "Al0.67Sc0.33N with Y on 16.7% of the cation sites, as a (0001) film at 0% biaxial strain", "the wurtzite phase's static permittivity along c": {"r²SCAN+rVV10": -2.39, "r²SCAN": -2.31, "PBEsol": -2.93, "LDA": -2.98, "methods_agree_on_the_sign": "yes"}, "the wurtzite phase's e33, in C/m²": {"r²SCAN+rVV10": -0.92, "r²SCAN": -0.92, "PBEsol": -1.04, "LDA": -1.05, "methods_agree_on_the_sign": "yes"}, "the wurtzite phase's d33 with its plane clamped, in pm/V": {"r²SCAN+rVV10": -8.19, "r²SCAN": -7.89, "PBEsol": -10.82, "LDA": -10.72, "methods_agree_on_the_sign": "yes"}, "the wurtzite phase's thickness coupling kt², in %": {"r²SCAN+rVV10": -13.2, "r²SCAN": -13.0, "PBEsol": -15.6, "LDA": -15.4, "methods_agree_on_the_sign": "yes"}, "the wurtzite phase's C33, in GPa": {"r²SCAN+rVV10": 49, "r²SCAN": 49, "PBEsol": 49, "LDA": 49, "methods_agree_on_the_sign": "yes"}}, "r²SCAN+rVV10_structure_of_the_wurtzite_phase": {"cell_A": [[9.906, 0.0, 0.0], [0.0, 11.438, 0.0], [0.0, 0.0, 10.449]], "fractional_positions": {"Al": "0.0005 0.0087 0.0029; 0.1641 0.2377 0.0140; 0.9921 0.1556 0.2461; 0.9941 0.0074 0.4977; 0.9970 0.1527 0.7526; 0.1610 0.9293 0.2519; 0.0063 0.5063 0.5094; 0.0016 0.6760 0.7614; 0.1593 0.9237 0.7531; 0.3435 0.1629 0.2549; 0.5060 0.4068 0.2640; 0.5139 0.2510 0.4929; 0.3412 0.4962 0.0183; 0.4954 0.7530 0.0074; 0.5045 0.9219 0.2516; 0.4944 0.7517 0.4977; 0.4903 0.9155 0.7539; 0.8393 0.2394 0.9994; 0.6677 0.1686 0.2440; 0.8327 0.2428 0.4989; 0.6711 0.1561 0.7554; 0.8309 0.9319 0.2497; 0.6643 0.4951 0.5016; 0.8424 0.9250 0.7614", "Sc": "0.1707 0.4089 0.2295; 0.9979 0.4912 0.0014; 0.1689 0.7590 0.9825; 0.1650 0.7613 0.5150; 0.3247 0.9965 0.0098; 0.4930 0.2491 0.9991; 0.3363 0.9931 0.4837; 0.3316 0.1564 0.7443; 0.4983 0.4055 0.7299; 0.3358 0.6807 0.2384; 0.3357 0.5090 0.4795; 0.3370 0.6695 0.7535; 0.6625 0.0004 0.9869; 0.8330 0.3977 0.2683; 0.8338 0.7642 0.0032; 0.6562 0.6677 0.2497", "Y": "0.1635 0.2467 0.4831; 0.1764 0.4150 0.7690; 0.0049 0.6727 0.2463; 0.6653 0.0171 0.5067; 0.8415 0.3999 0.7258; 0.6637 0.4896 0.0025; 0.8287 0.7573 0.5008; 0.6622 0.6762 0.7511", "N": "0.9984 0.0007 0.1858; 0.1669 0.2247 0.2029; 0.9762 0.1599 0.4267; 0.1544 0.4311 0.4327; 0.0002 0.9982 0.6860; 0.1497 0.2362 0.6961; 0.0024 0.1664 0.9417; 0.1815 0.4044 0.9929; 0.9888 0.4885 0.1933; 0.1747 0.7795 0.1795; 0.0090 0.6605 0.4554; 0.1475 0.9296 0.4335; 0.0108 0.5237 0.6941; 0.1600 0.7606 0.7227; 0.9969 0.6647 0.9470; 0.1507 0.9338 0.9326; 0.3360 0.0021 0.2151; 0.5000 0.2493 0.1990; 0.3629 0.1669 0.4365; 0.5107 0.4087 0.4475; 0.3273 0.9859 0.6904; 0.5182 0.2275 0.6767; 0.3200 0.1654 0.9452; 0.4743 0.4144 0.9286; 0.3569 0.4968 0.2027; 0.5005 0.7710 0.1844; 0.3337 0.6857 0.4393; 0.5074 0.9021 0.4300; 0.3393 0.5063 0.6753; 0.4874 0.7693 0.6766; 0.3452 0.6549 0.9609; 0.4848 0.9029 0.9344; 0.6621 0.0075 0.1982; 0.8345 0.2306 0.1802; 0.6740 0.1951 0.4212; 0.8413 0.4143 0.4776; 0.6635 0.9906 0.7278; 0.8318 0.2076 0.6770; 0.6740 0.1751 0.9348; 0.8430 0.3927 0.9390; 0.6630 0.4858 0.2147; 0.8205 0.7716 0.2067; 0.6432 0.6538 0.4541; 0.8440 0.9348 0.4293; 0.6614 0.4966 0.6842; 0.8523 0.7674 0.7162; 0.6571 0.6788 0.9656; 0.8472 0.9345 0.9411"}}, "run_times": ["one phase's search with PET-MAD, and its r²SCAN+rVV10 relaxations in our DFT code, 2 runs (96 atoms): 206 to 239 s each on 8 vCPUs (AMD EPYC).", "one phase's r²SCAN+rVV10 relaxations in our DFT code as a clamped film, with starts and steps from PET-MAD (96 atoms): 194 s on 8 vCPUs (AMD EPYC).", "r²SCAN+rVV10 relaxations and responses to fields and strains, for 1 phase, in our DFT code (96 atoms): 4,126 s on 16 vCPUs (Intel Xeon).", "the phases relaxed again in r²SCAN, in our DFT code, with steps from PET-MAD (96 atoms): 200 s on 8 vCPUs (Intel Xeon).", "r²SCAN relaxations and responses to fields and strains, for 1 phase, in our DFT code (96 atoms): 788 s on 16 vCPUs (Intel Xeon).", "the phases relaxed again in PBEsol, in our DFT code, with steps from PET-MAD (96 atoms): 92 s on 8 vCPUs (Intel Xeon).", "PBEsol relaxations and responses to fields and strains, for 1 phase, in our DFT code (96 atoms): 450 s on 16 vCPUs (AMD EPYC).", "the phases relaxed again in LDA, in our DFT code, with steps from PET-MAD (96 atoms): 210 s on 8 vCPUs (Intel Xeon).", "LDA relaxations and responses to fields and strains, for 1 phase, in our DFT code (96 atoms): 484 s on 16 vCPUs (Intel Xeon).", "HSE06 single points in our DFT code, with a search for lower electronic states (96 atoms): 411 s on 16 vCPUs (AMD EPYC 9755)."]}